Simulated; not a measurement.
{"formula": "Rb3Sc3PaS8", "space_group": "R-3m", "property": "electric field gradients and quadrupole couplings", "method": {"name": "r²SCAN+rVV10", "program": "dft", "known_error": "In our tests on 74 crystals, none a known magnet or with a U, 83 quadrupole couplings lay typically 10% from the measured ones, but small ones can be far off, and in four salts with nearly degenerate d orbitals Fe's Mössbauer splittings were mostly 1.6 to 3 times too large."}, "notes": ["The gradients are for atoms at rest. Vzz is the tensor's principal value of largest size. A coupling is the size of eQVzz/h, for the isotope's tabulated quadrupole moment Q (Stone, IAEA, INDC(NDS)-0833, 2021). A site's number counts its element's sites in the structure's order.", "Spin–orbit coupling is left out, which can move the gradients at and beside Pa. In our tests it moved some heavy elements' by next to nothing, and Bi's in Bi₂Se₃ by over half.", "The gradients are those of the magnetic state, whose order, uneven filling of the orbitals or slight distortion can give a site a gradient or an asymmetry that the structure's symmetry forbids. Where it makes a site's atoms differ, the largest is given. An NQR line leaves out the hyperfine field of that order, which would split it.", "The remaining notes are on the crystal's structure and ground state.", "Few compounds of Pa have been made, so a missing competing phase is likelier than usual.", "A partly filled 5f shell has several states in r²SCAN, and a calculation can end in one that is up to 0.1 eV per atom above the lowest, with another gap and another ranking of the magnetic orders.", "r²SCAN puts the filled 5f levels of protactinium too high and the empty ones too low, so the real gap may be much wider than r²SCAN's.", "With spin–orbit coupling a gap in r²SCAN+rVV10 is usually too narrow, so it needn't be nearer the real one than the gap without.", "r²SCAN+rVV10 can choose the wrong magnetic order, or give one to a crystal that really has none."], "caution": "The crystal's structure or ground state is in some doubt; see the notes after the results.", "values": {"sites": {"Rb": {"Vzz_1e21_V_per_m2": -7.21, "asymmetry": 0.62, "isotope": "87Rb", "quadrupole_coupling_size_MHz": 23.3, "highest_NQR_line_MHz": 12.3}, "Sc": {"Vzz_1e21_V_per_m2": 0.54, "asymmetry": 0.66, "Vzz_axis": "at 60° to its shortest bond (to S)", "isotope": "45Sc", "quadrupole_coupling_size_MHz": 2.89, "highest_NQR_line_MHz": 0.591}, "Pa": {"Vzz_1e21_V_per_m2": null}, "S1": {"Vzz_1e21_V_per_m2": -0.54, "asymmetry": 0.0, "isotope": "33S", "quadrupole_coupling_size_MHz": 0.904, "highest_NQR_line_MHz": 0.452}, "S2": {"Vzz_1e21_V_per_m2": -2.4, "asymmetry": 0.18, "isotope": "33S", "quadrupole_coupling_size_MHz": 4.02, "highest_NQR_line_MHz": 2.02}}}, "structure": {"cell": {"a": 7.701, "c": 22.998}, "sites": [["Rb", "9d", 0.5, 0, 0.5], ["Sc", "9e", 0.5, 0, 0], ["Pa", "3a", 0, 0, 0], ["S", "6c", 0, 0, 0.2728], ["S", "18h", 0.1603, 0.8397, 0.6042]], "relaxed_in": "r²SCAN+rVV10", "starting_structure": "a calculated one from the Alexandria database"}, "ground_state": {"method": "r²SCAN+rVV10", "program": "dft", "energy_above_hull_meV_per_atom": 13, "magnetic_order": "ferromagnetic", "kind_of_order_is_decided_in_this_method": false}, "notes_on_the_results": {"notes": ["In 10²¹ V/m², Vzz comes out as +16.2 (asymmetry 0.00) at Pa. That isn't given as a value, since the f shell may be partly filled, and this calculation can't be relied on for which of its orbitals are filled.", "The remaining notes are on the crystal's structure and ground state.", "The ground state's moments on protactinium are the spins alone, without the orbital moments that spin–orbit coupling brings. The real moments on protactinium, and their order, may be quite different, or they may vanish.", "The magnetic order is undecided, since the lowest states are too close to rank with confidence. The spins lie 7.7 Å or more apart and hardly couple, so they would be paramagnetic at all but the lowest temperatures."]}, "run_times": {"this_property": ["r²SCAN+rVV10 single point with electric field gradients (15 atoms, 128 k-points, spin-polarised): 20 s on 16 vCPUs (AMD EPYC)."]}}